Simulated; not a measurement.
{"formula": "Ag4SnBr6", "space_group": "Cm", "property": "Bader charges", "method": {"name": "r²SCAN+rVV10, with Bader's analysis of the density", "program": "our DFT code", "known_error": "In our tests on over 100 crystals, our DFT code's and VASP's mean charges of an element differed by 0.01 e in the median, and by about 0.3 e at most, in perchlorates, where our DFT code's match a calculation with all the electrons."}, "notes": ["A Bader charge is not an oxidation state: in a salt it's usually smaller, and in an alloy it also counts how the atoms share the space.", "Our own script averages the atoms' charges, and gives any maximum of the density on a bond between two like atoms of a non-metal or metalloid to those atoms.", "The values leave out spin–orbit coupling.", "The remaining notes are on the crystal's structure and ground state.", "The crystal's structure is within 0.1 Å of space group Amm2.", "r²SCAN+rVV10 puts Cu's and Ag's filled d levels too high, so such a compound's gap is typically 1 to 2 eV too narrow, and can close."], "caution": "The crystal's structure or ground state is in some doubt; see the notes after the results.", "values": {"mean_charges_e": {"Ag": 0.53, "Sn": 1.19, "Br": -0.55}, "mean_basin_volumes_Å3": {"Ag": 20.0, "Sn": 22.1, "Br": 31.1}}, "structure": {"cell": {"a": 5.809, "b": 17.326, "c": 5.759, "beta": 90.19}, "sites": [["Ag", "4b", 0, 0.1625, 0], ["Ag", "4b", 0.0005, 0.3299, 0.4999], ["Sn", "2a", 0.4784, 0, 0.9955], ["Br", "2a", 0.4916, 0, 0.4878], ["Br", "2a", 0.9594, 0, 0.9958], ["Br", "4b", 0.4961, 0.1718, 0.999], ["Br", "4b", 0.4986, 0.3321, 0.4992]], "relaxed_in": "r²SCAN+rVV10", "starting_structure": "a calculated one from the Alexandria database"}, "ground_state": {"method": "r²SCAN+rVV10", "program": "our DFT code", "energy_above_hull_meV_per_atom": 35, "magnetic_order": "none"}, "notes_on_the_results": {"notes": ["The remaining notes are on the crystal's structure and ground state.", "The crystal's relaxation moved far from the starting structure.", "The crystal's relaxation began in space group P1 with 11 atoms in the primitive cell, and ended within 0.03 Å of the higher symmetry of space group Cm."]}, "run_times": {"this_property": ["Our DFT code, r²SCAN+rVV10 single point with Bader charges (11 atoms, 150 k-points): 21 s on 16 vCPUs (Intel Xeon)."]}}